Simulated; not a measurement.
{"series": "Core levels after a step on amorphous Ta₂O₅ with 4.7 OH per nm²: M(NMe₂)₄ binds at O–H and loses NMe₂ as HNMe₂", "what_changes": "the central atom M", "about": "These values are gathered from the members' own records, and the series may have further members that aren't given here. A pair of members is compared in the methods that have both. The methods disagree on it if two put it in opposite orders, each by more than any stated margin, and it's otherwise too close to tell if one is within that margin. Signs are counted likewise. A percentage is null where the mean size is within the margin. Agreement between methods doesn't show that they're right.", "quantities": [{"quantity": "N 1s binding energy from the clean face's vacuum level, in eV", "methods_and_checks": ["Plane-wave PAW DFT in VASP 6.6.1, as the difference of total energies with and without a core hole, corrected on a surface for the hole's periodic images. Each functional takes the same structure, which r²SCAN+rVV10 in our DFT code relaxed, mostly from a learned potential's proposal. Each element's binding energies are tied to one measured line, so the functionals' agreement on their size shows little, and it's their changes between members that test them. The runs have a frozen core, and on our test molecules r²SCAN's 2p shifts of Al, Si, P and S were on average 6 to 7% larger than all-electron PySCF's, by up to 0.6 eV, and some metals' were off by as large a share or more. A small shift whose initial- and final-state parts nearly cancel can be off by a larger one. A member with unlike atoms of an element gives the sort that its note names. Unless the quantity names an element, that atom can be of another element from one member to the next, as the one that binds comes first. Outside metals each face has its own zero, its vacuum level, so a change of binding energy between faces includes that of their potentials, and spectra wouldn't show it as it stands. Members can differ in their site and coverage, and their own records have the known errors."], "members": [{"member": "Ti", "note": "1s of N in C6H18N3Ti, bonded to 2 C and Ti; its sort is unchecked against measurements", "r²SCAN": 402.3, "HSE06": 402.33, "PBEsol": 402.47}, {"member": "Zr", "note": "1s of N in C6H18N3Zr, bonded to 2 C and Zr; its own record has a doubt; its sort is unchecked against measurements", "r²SCAN": 402.56, "HSE06": 402.62, "PBEsol": 402.72}], "agreement": {"margin": 0.1, "all methods": {"on_each_member's_sign": {"agree": 2, "disagree": 0}, "on_each_pair's_order": {"agree": 1, "disagree": 0}}, "HSE06 against r²SCAN": {"on_each_member's_sign": {"agree": 2, "disagree": 0}, "on_each_pair's_order": {"agree": 1, "disagree": 0}, "mean_difference": 0.045, "mean_absolute_difference_as_percent_of_the_mean_size": 0.0, "mean_absolute_difference_in_changes_between_members_as_percent_of_their_mean_size": 11.5}, "PBEsol against r²SCAN": {"on_each_member's_sign": {"agree": 2, "disagree": 0}, "on_each_pair's_order": {"agree": 1, "disagree": 0}, "mean_difference": 0.165, "mean_absolute_difference_as_percent_of_the_mean_size": 0.0, "mean_absolute_difference_in_changes_between_members_as_percent_of_their_mean_size": 3.8}}}, {"quantity": "C 1s binding energy from the clean face's vacuum level, in eV", "methods_and_checks": ["Plane-wave PAW DFT in VASP 6.6.1, as the difference of total energies with and without a core hole, corrected on a surface for the hole's periodic images. Each functional takes the same structure, which r²SCAN+rVV10 in our DFT code relaxed, mostly from a learned potential's proposal. Each element's binding energies are tied to one measured line, so the functionals' agreement on their size shows little, and it's their changes between members that test them. The runs have a frozen core, and on our test molecules r²SCAN's 2p shifts of Al, Si, P and S were on average 6 to 7% larger than all-electron PySCF's, by up to 0.6 eV, and some metals' were off by as large a share or more. A small shift whose initial- and final-state parts nearly cancel can be off by a larger one. A member with unlike atoms of an element gives the sort that its note names. Unless the quantity names an element, that atom can be of another element from one member to the next, as the one that binds comes first. Outside metals each face has its own zero, its vacuum level, so a change of binding energy between faces includes that of their potentials, and spectra wouldn't show it as it stands. Members can differ in their site and coverage, and their own records have the known errors."], "members": [{"member": "Ti", "note": "1s of C in C6H18N3Ti, bonded to 3 H and N; its sort is unchecked against measurements", "r²SCAN": 290.03, "HSE06": 290.05, "PBEsol": 290.0}, {"member": "Zr", "note": "1s of C in C6H18N3Zr, bonded to 3 H and N; its own record has a doubt; its sort is unchecked against measurements", "r²SCAN": 290.17, "HSE06": 290.21, "PBEsol": 290.1}], "agreement": {"margin": 0.1, "all methods": {"on_each_member's_sign": {"agree": 2, "disagree": 0}, "on_each_pair's_order": {"agree": 0, "disagree": 0, "too_close_to_tell": 1}}, "HSE06 against r²SCAN": {"on_each_member's_sign": {"agree": 2, "disagree": 0}, "on_each_pair's_order": {"agree": 1, "disagree": 0}, "mean_difference": 0.03, "mean_absolute_difference_as_percent_of_the_mean_size": 0.0, "mean_absolute_difference_in_changes_between_members_as_percent_of_their_mean_size": 14.3}, "PBEsol against r²SCAN": {"on_each_member's_sign": {"agree": 2, "disagree": 0}, "on_each_pair's_order": {"agree": 0, "disagree": 0, "too_close_to_tell": 1}, "mean_difference": -0.05, "mean_absolute_difference_as_percent_of_the_mean_size": 0.0, "mean_absolute_difference_in_changes_between_members_as_percent_of_their_mean_size": 28.6}}}, {"quantity": "shift from the substrate's own line, of a surface atom that the species has changed, in eV", "methods_and_checks": ["Plane-wave PAW DFT in VASP 6.6.1, as the difference of total energies with and without a core hole, corrected on a surface for the hole's periodic images. Each functional takes the same structure, which r²SCAN+rVV10 in our DFT code relaxed, mostly from a learned potential's proposal. Each element's binding energies are tied to one measured line, so the functionals' agreement on their size shows little, and it's their changes between members that test them. The runs have a frozen core, and on our test molecules r²SCAN's 2p shifts of Al, Si, P and S were on average 6 to 7% larger than all-electron PySCF's, by up to 0.6 eV, and some metals' were off by as large a share or more. A small shift whose initial- and final-state parts nearly cancel can be off by a larger one. A member with unlike atoms of an element gives the sort that its note names. Unless the quantity names an element, that atom can be of another element from one member to the next, as the one that binds comes first. Outside metals each face has its own zero, its vacuum level, so a change of binding energy between faces includes that of their potentials, and spectra wouldn't show it as it stands. Members can differ in their site and coverage, and their own records have the known errors."], "members": [{"member": "Ti", "note": "1s of surface O bonded to 2 Ta, and to Ti of the species; the mean of 1 at -0.19 and 1 at 0.14 in r²SCAN; its sort is unchecked against measurements", "r²SCAN": -0.02, "HSE06": -0.05, "PBEsol": -0.08}, {"member": "Zr", "note": "1s of surface O bonded to Ta, and to Zr of the species; its own record has a doubt; its sort is unchecked against measurements", "r²SCAN": -0.59, "HSE06": -0.66, "PBEsol": -0.6}], "agreement": {"margin": 0.1, "all methods": {"on_each_member's_sign": {"agree": 1, "disagree": 0, "too_close_to_tell": 1}, "on_each_pair's_order": {"agree": 1, "disagree": 0}}, "HSE06 against r²SCAN": {"on_each_member's_sign": {"agree": 1, "disagree": 0, "too_close_to_tell": 1}, "on_each_pair's_order": {"agree": 1, "disagree": 0}, "mean_difference": -0.05, "mean_absolute_difference_as_percent_of_the_mean_size": 16.4, "mean_absolute_difference_in_changes_between_members_as_percent_of_their_mean_size": 7.0}, "PBEsol against r²SCAN": {"on_each_member's_sign": {"agree": 1, "disagree": 0, "too_close_to_tell": 1}, "on_each_pair's_order": {"agree": 1, "disagree": 0}, "mean_difference": -0.035, "mean_absolute_difference_as_percent_of_the_mean_size": 11.5, "mean_absolute_difference_in_changes_between_members_as_percent_of_their_mean_size": 8.8}}}]}